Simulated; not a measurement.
{"reaction": "[B(OH)₃] + C₂H₅NO₂ ⇌ [B(C₂H₄NO₂)(OH)₂] + H₂O", "what": "Exchange of hydroxide, oxide or water for C₂H₅NO₂, to give B(III) with 1 × glycinate, at a net charge of 0", "ligand": {"name": "glycinate", "as_a_neutral_molecule": "C₂H₅NO₂", "SMILES_without_its_movable_protons,_and_with_its_donors_numbered": "[NH2:1]CC([O-:2])=[O:3]"}, "about": "An equilibrium in water at 25 °C and infinite dilution, of the sort that decides what wet etches, cleans and polishes dissolve and keep in solution. A complex here has one central atom, and is given in its lowest form found, with whatever number of bound waters that has. Ions and ligands are crossed to fill series, so many of these species would really precipitate, polymerise or react further, or form too slowly to be seen, and none of that is considered.", "series": ["Exchange of hydroxide, oxide or water for C₂H₅NO₂, to give M(III) with 1 × glycinate, at a net charge of 0", "Exchange of hydroxide, oxide or water for L, with a charge of 0, to give B(III) with 1 × L, at a net charge of 0", "Exchange of hydroxide, oxide or water for C₂H₅NO₂, to give B(III) with n × glycinate, at a net charge of 0", "Exchange of hydroxide, oxide or water for C₂H₅NO₂, to give B(III) with 1 × glycinate, at a net charge of q"], "method": {"solvent": "There are two models of the water, both inside a continuum. The fuller one gives each solute 12 explicit outer waters, beyond any that are bound to its centre. The other has no outer waters. The continuum has no hydrogen bonds, and hydrates small or highly charged ions too weakly, so without outer waters a reaction that neutralises charge is often too favourable by many powers of ten.", "structures": "The learned potential OrbMol-v2, with a cheap continuum and corrections from DFT, searched the number of bound waters, the donors, the protons' places, the shape and the conformation. The lowest forms were then relaxed in B3LYP-D4 by PySCF, in C-PCM water with SMD's radii, with def2-SVP on H to F, def2-TZVP on heavier atoms (less the main groups' f functions), and diffuse functions on N, chalcogens and halogens. They were ranked by their free energy in ωB97M-V, the main method, less 8 kJ/mol for each bound water, which is our estimate of its gain from outer waters. The lowest was given outer waters, as were any close second and any likely form with one or two more bound waters, which may last only among outer ones. The lowest of those was then taken, by that method and the potential's vibrations, or by DFT's own where those were in doubt. It's used in every method. The model with no outer waters uses the form from which that cluster was begun, which needn't be its own lowest. Except under its clusters, a species is described below as it is with no outer waters.", "outer_waters": "The learned potential searched about 250 arrangements of the outer waters on that form, and B3LYP-D4 relaxed the whole of the likeliest cluster in which the solute keeps its protons and ligands. Its vibrations are from one-sided differences of DFT's forces, less the potential's estimate of their anharmonic error. A solute X has the chemical potential of X(H₂O)₁₂, less that of (H₂O)₁₂ at a twelfth of the liquid's concentration. One minimum so stands for the liquid's many arrangements. Bound waters may come off as it relaxes, which leaves more than 12 outer ones, and those further ones are subtracted at water's own chemical potential. The solute's conformation isn't searched again among the waters, so it may keep an inner hydrogen bond that they would really open. A free ligand, or an ion with only water's ligands, usually has the mean of two or three independent searches. Any CCSD(T) value with outer waters is ωB97M-V's, plus what CCSD(T) changes in the reaction without them, in which each proton is for this counted as H₃O⁺ less H₂O. There is none if a species has another form among the waters.", "free_energies": "All methods share the terms for nuclear motion: a rigid rotor with B3LYP-D4's unscaled harmonic vibrations, from differences of its forces, with Grimme's free-rotor entropy for modes under about 100 cm⁻¹. Small imaginary wavenumbers, which waters' nearly free turns often give, count as real. The terms include the spin's multiplicity and the symmetry number, which for a complex and its clusters is that of its donors on the nearest ideal polyhedron, halved if it's chiral and its ligand isn't. A linear complex has the whole molecule's, if that is larger. Other forms, conformers and orbital degeneracy aren't counted. Solutes are at 1 mol/L, and water is the pure liquid.", "energies": "Final energies are single points by PySCF, in the def2-TZVPD basis with density fitting, in SMD's continuum of water at 25 °C, with SMD18's radii for Br and I and at least 2 Å for each metal. Elements past Kr have def2's scalar-relativistic core potentials, and there is no other relativity, no spin–orbit coupling and no counterpoise correction. The second continuum is C-PCM, with 1.2 times the van der Waals radii (1.32 Å for H, and at least 2.4 Å for metals) and no surface tensions. The values in a vacuum are on the same structures. There most ions with two or more negative charges don't bind their last electrons, which only the basis holds in. CCSD(T) is a composite estimate of its basis limit in a vacuum, with ωB97M-V's solvation energy added: Hartree–Fock in quadruple zeta, MP2's correlation extrapolated from triple and quadruple zeta (both by PySCF), and Psi4's DLPNO-CCSD(T) less its local MP2 in triple zeta, with its normal cut-offs, but for a tight one on pairs and looser ones on triples. The bases are jun-cc-pV(n+d)Z for H, B to F and Al to Cl, cc-pwCVnZ for the d block, and aug-cc-pwCVnZ less its highest diffuse shell for the heavier p block, with core potentials from Cu on. The d block's outer cores and the heavier p block's d shells are correlated, and other cores are frozen. On 14 small reactions of ours, the local approximation was 0.014 eV (0.6% of their mean size) from canonical CCSD(T) on average, and at most 0.04 eV (3%), and bound every complex a little too weakly.", "water": "With outer waters, a water molecule's chemical potential is the step from (H₂O)₁₂ to (H₂O)₁₃, by the means of about 16 searches of each. Without them, it's that of one molecule in the continuum, at 55.34 mol/L.", "properties": "Charges, spins and Wiberg's bond orders are of ωB97M-V's orbitals in SMD, in intrinsic atomic orbitals that are built on the free atoms' Hartree–Fock orbitals. The frontier levels are that calculation's too, where the lowest empty one is often a diffuse state, and the dipole is about the centre of mass.", "tests": "Of 464 species that were searched again with twice the starts, 13 came out over 14 kJ/mol lower with outer waters, which is 2.5 powers of ten in a constant, and 13 as much higher. The largest fall was 25 kJ/mol. Of 925 searches of outer waters on ions that had several, 1 ended over 25 kJ/mol above their middle one, or the lower of two. Such a stray is left out, but wouldn't be noticed in a complex with a ligand, which nearly always has only one. In 189 reactions with no outer waters, ωB97M-V/def2-QZVPPD was 2.9 kJ/mol from the main method on average (4.2% of their free energies' mean size). In 189 reactions with no outer waters, ωB97M-V by Psi4 was 0.9 kJ/mol from the main method on average (1.3% of their free energies' mean size).", "runs": "The runs below include those on rival forms, whose warnings needn't apply to the forms that are used."}, "free_energy's_parts_kJ_per_mol": {"ωB97M-V energy in a vacuum": -100.5, "ωB97M-V SMD solvation": 96.1, "B3LYP-D4 nuclear motion, with spin and symmetry": 11.9, "total with no outer waters": 7.4, "ωB97M-V change to the model with outer waters": 8.0, "total with 12 outer waters": 15.4}, "species": [{"species": "[B(OH)₃]", "spin": "singlet", "coordination_number": 3, "shape": "trigonal planar", "bonds_to_the_centre": [{"donor": "OH", "B3LYP-D4_lengths_Å": [1.371, 1.371, 1.371], "ωB97M-V_bond_orders": [0.99, 0.99, 0.99]}], "ωB97M-V_charges_e": {"B": 1.02, "OH, on average": -0.34}, "most_positive_proton": {"on": "O", "ωB97M-V_charge_e": 0.425, "B3LYP-D4_bond_length_Å": 0.969}, "ωB97M-V_levels_eV": {"highest filled": -11.843, "lowest empty": 0.612}, "ωB97M-V_dipole_D": 0.02, "ωB97M-V_SMD_solvation_energy_kJ_per_mol": -45.9, "CCSD_T1_diagnostic": 0.0114, "B3LYP-D4_zero_point_energy_kJ_per_mol": 124.5, "B3LYP-D4_symmetric_stretch_of_the_bonds_to_the_centre_cm⁻¹": 874, "symmetry_number": 6, "searched": {"relaxations by the learned potential": 264, "constitutions ranked by DFT": 4, "forms that DFT began to relax": 2}, "its_clusters_with_outer_waters": [{"hydrogen_bonds_given_to_the_outer_waters": 3, "hydrogen_bonds_taken_from_them": 3, "ωB97M-V_charge_on_them_e": 0.08, "B3LYP-D4_bonds_to_the_centre_Å": {"OH": [1.368, 1.369, 1.375]}, "ωB97M-V_chemical_potential_less_that_with_no_outer_waters_kJ_per_mol": 17.7}, {"hydrogen_bonds_given_to_the_outer_waters": 3, "hydrogen_bonds_taken_from_them": 3, "ωB97M-V_charge_on_them_e": 0.08, "B3LYP-D4_bonds_to_the_centre_Å": {"OH": [1.372, 1.372, 1.373]}, "ωB97M-V_chemical_potential_less_that_with_no_outer_waters_kJ_per_mol": 13.8}, {"hydrogen_bonds_given_to_the_outer_waters": 3, "hydrogen_bonds_taken_from_them": 3, "ωB97M-V_charge_on_them_e": 0.09, "B3LYP-D4_bonds_to_the_centre_Å": {"OH": [1.368, 1.373, 1.374]}, "ωB97M-V_chemical_potential_less_that_with_no_outer_waters_kJ_per_mol": 15.5}]}, {"species": "C₂H₅NO₂", "spin": "singlet", "the_ligands'_movable_protons_are_on": {"amine N": 1}, "most_positive_proton": {"on": "N", "ωB97M-V_charge_e": 0.39, "B3LYP-D4_bond_length_Å": 1.029}, "ωB97M-V_most_negative_donor's_charge_e": -0.76, "ωB97M-V_levels_eV": {"highest filled": -9.966, "lowest empty": 1.012}, "ωB97M-V_dipole_D": 15.44, "ωB97M-V_SMD_solvation_energy_kJ_per_mol": -195.6, "CCSD_T1_diagnostic": 0.016, "B3LYP-D4_zero_point_energy_kJ_per_mol": 213.5, "symmetry_number": 1, "searched": {"relaxations by the learned potential": 264, "constitutions ranked by DFT": 4, "forms that DFT began to relax": 11}, "its_clusters_with_outer_waters": [{"hydrogen_bonds_given_to_the_outer_waters": 3, "hydrogen_bonds_taken_from_them": 3, "ωB97M-V_charge_on_them_e": -0.06, "ωB97M-V_chemical_potential_less_that_with_no_outer_waters_kJ_per_mol": -8.4}, {"hydrogen_bonds_given_to_the_outer_waters": 2, "hydrogen_bonds_taken_from_them": 3, "ωB97M-V_charge_on_them_e": -0.11, "ωB97M-V_chemical_potential_less_that_with_no_outer_waters_kJ_per_mol": -5.4}, {"hydrogen_bonds_given_to_the_outer_waters": 3, "hydrogen_bonds_taken_from_them": 5, "ωB97M-V_charge_on_them_e": -0.12, "ωB97M-V_chemical_potential_less_that_with_no_outer_waters_kJ_per_mol": -6.4}]}, {"species": "[B(C₂H₄NO₂)(OH)₂]", "spin": "singlet", "coordination_number": 4, "shape": "tetrahedral", "bonds_to_the_centre": [{"donor": "carboxyl O of C₂H₄NO₂", "B3LYP-D4_lengths_Å": [1.524], "ωB97M-V_bond_orders": [0.65]}, {"donor": "amine N of C₂H₄NO₂", "B3LYP-D4_lengths_Å": [1.637], "ωB97M-V_bond_orders": [0.58]}, {"donor": "OH", "B3LYP-D4_lengths_Å": [1.423, 1.428], "ωB97M-V_bond_orders": [0.89, 0.88]}], "ωB97M-V_charges_e": {"B": 0.91, "C₂H₄NO₂": -0.12, "OH, on average": -0.4}, "most_positive_proton": {"on": "O", "ωB97M-V_charge_e": 0.404, "B3LYP-D4_bond_length_Å": 0.967}, "ωB97M-V_levels_eV": {"highest filled": -10.621, "lowest empty": 0.705}, "ωB97M-V_dipole_D": 9.89, "ωB97M-V_SMD_solvation_energy_kJ_per_mol": -114.6, "CCSD_T1_diagnostic": 0.0135, "B3LYP-D4_zero_point_energy_kJ_per_mol": 274.9, "symmetry_number": 1, "searched": {"relaxations by the learned potential": 176, "constitutions ranked by DFT": 12, "forms that DFT began to relax": 9}, "other_forms": [{"form": "[B(C₂H₅NO₂)(OH)₃]", "spin": "singlet", "shape": "tetrahedral", "donors": {"carboxyl O of C₂H₅NO₂": 1, "OH": 3}, "the_ligands'_movable_protons_are_on": {"amine N": 1}}], "B3LYP-D4_harmonic_wavenumbers_cm⁻¹": "74 119 227 259 290 364 373 450 516 546 586 624 692 780 836 924 957 965 1034 1053 1127 1130 1188 1198 1314 1321 1361 1420 1572 1749 3102 3171 3467 3528 3820 3826", "B3LYP-D4_atoms_Å": "B 0.000 0.000 0.000; N 0.939 -0.833 -1.050; C 0.176 -0.925 -2.315; C -1.262 -0.620 -1.928; O -1.345 -0.184 -0.693; O -2.219 -0.753 -2.675; H 1.850 -0.382 -1.182; H 1.123 -1.768 -0.670; H 0.261 -1.912 -2.786; H 0.522 -0.160 -3.024; O -0.093 -0.625 1.274; O 0.469 1.347 -0.048; H 0.592 -0.308 1.880; H 0.015 1.909 0.597", "its_clusters_with_outer_waters": [{"hydrogen_bonds_given_to_the_outer_waters": 3, "hydrogen_bonds_taken_from_them": 5, "ωB97M-V_charge_on_them_e": -0.09, "B3LYP-D4_bonds_to_the_centre_Å": {"carboxyl O of C₂H₄NO₂": [1.521], "amine N of C₂H₄NO₂": [1.616], "OH": [1.431, 1.44]}, "ωB97M-V_chemical_potential_less_that_with_no_outer_waters_kJ_per_mol": 7.9}], "the_first_cluster's_B3LYP-D4_atoms_Å": "B 0.000 0.000 0.000; N 1.079 -0.385 -1.140; C 0.369 -0.328 -2.435; C -1.103 -0.332 -2.076; O -1.285 -0.205 -0.788; O -2.015 -0.425 -2.889; H 1.927 0.219 -1.148; H 1.393 -1.353 -0.960; H 0.618 -1.176 -3.087; H 0.603 0.607 -2.963; O -0.022 -0.952 1.080; O 0.180 1.369 0.376; H 0.578 -0.693 1.794; H -0.420 1.630 1.126; O -1.438 2.026 2.446; H -1.793 1.121 2.607; H -2.215 2.505 2.080; O -0.502 3.069 -1.672; H -0.029 3.903 -1.534; H -0.215 2.484 -0.928; O -4.525 0.394 0.793; H -5.422 0.086 0.995; H -4.477 0.456 -0.201; O 3.416 -4.225 1.080; H 4.074 -3.547 1.301; H 3.201 -4.640 1.931; O -3.774 2.985 1.268; H -4.429 3.528 1.732; H -4.172 2.081 1.189; O -4.321 0.821 -1.867; H -3.583 0.292 -2.241; H -3.947 1.732 -1.796; O -2.473 -0.581 2.448; H -3.173 -0.342 1.801; H -1.695 -0.843 1.912; O 1.153 -3.197 -0.212; H 1.938 -3.536 0.272; H 0.677 -2.635 0.432; O -4.198 5.626 -2.589; H -3.888 6.367 -2.048; H -3.829 4.823 -2.147; O -3.224 3.333 -1.423; H -2.241 3.259 -1.510; H -3.402 3.316 -0.454; O 3.435 1.271 -1.349; H 3.270 1.799 -0.530; H 4.240 0.763 -1.167; O 2.547 2.636 0.848; H 2.910 2.347 1.698; H 1.687 2.156 0.757"}], "run_times": ["a search by a learned potential (OrbMol-v2, with a cheap continuum), with single points by B3LYP-D4 in C-PCM water in PySCF, 4 runs (3 to 10 atoms): 18 to 89 s each on 8 vCPUs (AMD EPYC, Intel Xeon).", "relaxation of the likeliest forms by B3LYP-D4 in C-PCM water, in PySCF, 4 runs (3 to 10 atoms): 17 to 198 s each on 4 vCPUs (AMD EPYC).", "a search by a learned potential (OrbMol-v2, with a cheap continuum), with single points and forces by B3LYP-D4 in C-PCM water in PySCF, 2 runs (10 to 17 atoms): 71 to 292 s each on 8 vCPUs (AMD EPYC).", "vibrations by B3LYP-D4 in C-PCM water, in PySCF, 4 runs (3 to 14 atoms): 5 to 290 s each on 4 vCPUs (AMD EPYC).", "def2-TZVPD single points in PySCF, in four functionals in SMD water, and in ωB97M-V also in C-PCM and a vacuum, 8 runs (3 to 17 atoms): 11 to 284 s each on 4 vCPUs (AMD EPYC, Intel Xeon).", "a search for forms with more bound waters by a learned potential (OrbMol-v2, with a cheap continuum), with single points by B3LYP-D4 in C-PCM water in PySCF (10 atoms): 23 s on 8 vCPUs (AMD EPYC).", "a search of outer waters by a learned potential (OrbMol-v2, with a cheap continuum), 7 runs (43 to 50 atoms): 538 to 1,175 s each on 32 vCPUs (AMD EPYC, Intel Xeon).", "relaxation with outer waters by B3LYP-D4 in C-PCM water, in PySCF, 7 runs (43 to 50 atoms): 279 to 733 s each on 16 vCPUs (AMD EPYC).", "vibrations with outer waters by B3LYP-D4 in C-PCM water, in PySCF, 8 runs (43 to 50 atoms): 958 to 2,010 s each on 32 vCPUs (AMD EPYC).", "def2-TZVPD single points in PySCF, in three functionals in SMD water, 3 runs (43 atoms): 969 to 1,005 s each on 8 vCPUs (AMD EPYC, Intel Xeon).", "def2-TZVPD single points in PySCF, in three functionals in SMD water, 4 runs (46 to 50 atoms): 569 to 1,099 s each on 16 vCPUs (AMD EPYC, Intel Xeon).", "relaxation of the likeliest forms by B3LYP-D4 in C-PCM water, in PySCF (17 atoms): 280 s on 8 vCPUs (AMD EPYC).", "vibrations by B3LYP-D4 in C-PCM water, in PySCF (17 atoms): 149 s on 16 vCPUs (AMD EPYC)."]}